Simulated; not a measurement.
{"formula": "V3S2", "space_group": "I4/mmm", "property": "optical response and colour of a metal", "method": {"name": "r²SCAN+rVV10", "program": "dft", "known_error": "In our tests on 21 metals, its reflectance near 633 nm missed the measured one by 4 percentage points in the median, but by 19 to 28 in copper, TiN and AuAl₂, and in an earlier test by 38 in VN."}, "notes": ["The spectrum is that of independent particles, without local fields or spin–orbit coupling. The free electrons' damping isn't calculated, but taken as 0.1 eV. The transitions between bands are smeared by 0.1 eV, and their lifetimes, which would smooth peaks and dips, are left out.", "A reflectance is a flat surface's at normal incidence, and the colour is that of its mirror reflection in daylight. They and ε are means over polarisations. The film is free-standing and has that mean ε, and the sunlight is AM1.5G. The sphere is far smaller than the wavelength, and a value for a range is a mean over photon energy. The dip is the lowest clear local minimum from 390 to 750 nm, and its place is only rough.", "These are the figures of the magnetic order that is given, and can change much with that order. The plasma energy and colour can be far off if the moments are false. Local fields would change ε most for light polarised perpendicular to its layers.", "The lowest plasmon is taken as the first energy at which ε₁ rises through zero with an ε₂ under 2, or under 5 if that zero is sharp. The strongest peak of energy loss can lie far higher. Over 8 eV ε₁ often grazes zero, so the plasmon can be many eV wide, and another zero could have counted. Its energy hasn't been tested against measurement.", "The remaining notes are on the crystal's structure and ground state.", "r²SCAN+rVV10 can give a metal moments that are too large, or that the real one lacks, and can choose the wrong order."], "caution": "The crystal's structure or ground state is in some doubt; see the notes after the results.", "structure": {"cell": {"a": 3.115, "c": 15.376}, "sites": [["V", "2a", 0, 0, 0], ["V", "4e", 0, 0, 0.4011], ["S", "4e", 0, 0, 0.1603]], "relaxed_in": "r²SCAN+rVV10", "starting_structure": "a guess, made by putting other elements into a known structure and scaling its cell"}, "values": {"unscreened_plasma_energy_of_free_electrons_eV": 3.28, "least_unscreened_plasma_energy_over_polarisations_eV": 1.13, "polarisation_of_plasmon_and_onset": "across c", "lowest_plasmon_eV": 22.23, "interband_onset_eV": null, "reflectance_percent": {"450 nm": 47, "550 nm": 45, "633 nm": 49, "650 nm": 50}, "permittivity_at_633_nm": {"ε1": 2.9, "ε2": 15}, "dip_in_reflectance": {"wavelength_nm": 400, "reflectance_percent": 43}, "interband_ε2": {"0.5 eV": 23, "0.75 eV": 31, "1 eV": 31, "1.25 eV": 24, "1.5 eV": 18, "2 eV": 14, "3 eV": 13, "5 eV": 8.7}, "colour_CIELAB": {"L*": 73, "a*": 2, "b*": -1, "C*": 3}, "sunlight_absorbed_by_an_opaque_piece_percent": 49, "daylight_through_a_10_nm_film_percent": 29, "width_of_hyperbolic_range_eV": 0.11, "absorption_of_a_small_sphere_in_water_um2_per_um3": {"400 to 700 nm": 13, "700 to 1350 nm": 5.2}, "mean_interband_ε2_from_800_to_2500_nm": 27}, "ground_state": {"method": "r²SCAN+rVV10", "program": "dft", "energy_above_hull_meV_per_atom": 211, "magnetic_order": "antiferromagnetic", "kind_of_order_is_decided_in_this_method": false}, "notes_on_the_results": {"notes": ["The free electrons' plasma energy is 3.28 eV (3.9 across c and 1.1 along c). The plasmon is given for light polarised across c, where the crystal conducts best. That polarisation's ε₁ first rises through zero at 0.62 eV, but with an ε₂ of 36 that is too damped to count as a plasmon. The lowest zero that is sharp, or has little loss, is the plasmon at 22.23 eV.", "Up to 8 eV, the mean ε₂ of the transitions between bands has local peaks of 35 at 0.9 eV and 6.1 at 7.0 eV. For light polarised across c, the ε₂ of the transitions between bands is already over 1 at 0.3 eV, the lowest energy that is looked at, so no onset is given. A clear window, in which it stays under 1 just above the plasmon, is looked for only where the plasmon lies under 5 eV.", "At 633 nm, by axis, ε is −1.6 + 16i across c and 12 + 12i along c. Depending on the polarisation, it reflects 52% across c and 41% along c, a contrast of 12 points by the unrounded values.", "The absorption of a small sphere of it in water has no strong, clear peak between 0.5 and 5 eV, but rises to 56 μm² per μm³ by 5 eV. The sphere's plasmon needs ε₁ near −3.5 and a small ε₂.", "From 0.32 eV to 0.43 eV the crystal is hyperbolic: ε₁ is negative for one polarisation and positive for another, and in both larger in size than ε₂. The loss matters least at 0.36 eV, where ε is −78 + 48i across c and 22 + 13i along c. Its lower end is set by the positive ε₁, and just beyond it ε is 15 + 16i along c. Its upper end is set by the negative ε₁, and just beyond it ε is −34 + 35i across c.", "The remaining notes are on the crystal's structure and ground state.", "The magnetic order is undecided, since the lowest states are too close to rank with confidence."]}, "run_times": {"this_property": ["r²SCAN+rVV10 single point with independent-particle optics (10 atoms, 576 k-points, 76 empty bands, spin-polarised): 20 min on 16 vCPUs (AMD EPYC)."]}}